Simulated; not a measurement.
{"material": "amorphous Si₀.₆Al₀.₄O₀.₇₂N₀.₇₂ on GaN", "family": "amorphous insulators on GaN and silicon carbide", "design": {"channel": "GaN", "host": "Si", "guest": "Al", "share": 0.4, "nitrogen": 0.5}, "what": "one periodic stack of amorphous Si₀.₆Al₀.₄O₀.₇₂N₀.₇₂ and GaN(0001), with two interfaces", "formula": "Al22Ga120H18N164O44Si34", "method": "Quenched from the melt with the learned potential PET-MAD, and partly relaxed in r²SCAN with the channel's inner planes held. The barriers use this stack's line-up, HSE06 edges for the channel, and dielectric-dependent PBE0 edges for the vibrating glass. The channel is two mirrored halves, whose backs are capped with hydrogen and face each other across a gap.", "check_against_measurements": {"summary": "Barriers for holes were compared with 18 photoemission values from three groups, mostly of simple oxides on GaN. A change of insulator within one group's values was 0.63 eV off, against 1.03 eV for predicting no change, but among the metal oxides alone it was hardly better than predicting no change. Barriers for electrons failed the same check (1.6 eV off, no better than no change), and oxynitrides, the interface's own dipole and the other properties are unchecked.", "properties": {"barrier for holes": {"bar": "missed, with an error in a change of 0.63 eV, where 0.5 was allowed and predicting no change gives 1.03", "least_change_taken_as_resolved": "0.65 eV"}}, "failed": {"barrier for electrons": "an error in a change of 1.63 eV, against a bar of 0.50 and 1.60 for predicting no change"}}, "known_limit": "Against 12 measured cases on GaN and SiC, ten of this method's conduction edges were within about 0.8 eV, as often high as low. MgO's was about 3 eV too low, and that of an oxide of Al and Ti 1.5 eV too high. So a change in the barrier for electrons between insulators was no better than predicting none.", "caveats": ["By our own rule, a cell is partly crystallised if its cations' strongest Bragg peak is over half a perfect crystal's. Glassy ones have 0.15 to 0.4 of it, and some lie between.", "The hybrid's gaps of these glasses can miss those of real films by about 2 eV either way. Silica's is 9.9 eV against a measured 8.9 (Afanas'ev and Stesmans, 2000), and MgO's barriers on GaN are 2.3 eV for holes and 0.1 for electrons, against a measured 1.2 and 2.8 (Supardan and colleagues, 2019)."], "against_photoemission": "This very pair wasn't compared. In the check's SiO₂ on GaN, the barrier for holes is within 0.1 eV of the median of 2 series of measurements (whose values span 1.2 eV). In the check's Si₃N₄ on GaN, the barrier for holes is 0.53 eV above one group's measured value. Nitrogen moves the valence edge, and this design may miss by another amount.", "quench_ps": 13.8, "partly_crystallised": false, "strongest_bragg_peak_of_the_cations": 0.215, "barriers_ev": {"electrons": 2.194, "holes": 0.488}, "r2scan_gap_at_one_k_point_ev": 0.937, "largest_force_left_ev_angstrom": 0.027, "structure_from_learned_potential": {"lattice_angstrom": [[9.567, 5.524, 0.0], [-9.567, 5.524, 0.0], [0.0, 0.0, 46.619]], "sites_fractional": [["Ga", 0.0088, 0.5022, 0.6008], ["Ga", 0.1652, 0.8334, 0.6008], ["Ga", 0.0105, 0.0103, 0.602], ["Ga", 0.1888, 0.3399, 0.6035], ["Ga", 0.3399, 0.677, 0.6029], ["Ga", 0.3467, 0.1655, 0.6012], ["Ga", 0.5038, 0.5106, 0.5975], ["Ga", 0.6789, 0.8429, 0.5987], ["Ga", 0.5062, 1.0, 0.6055], ["Ga", 0.684, 0.3453, 0.6057], ["Ga", 0.8362, 0.671, 0.6006], ["Ga", 0.8372, 0.168, 0.602], ["N", 0.1677, 0.6674, 0.5876], ["N", 0.3398, 0.9936, 0.5872], ["N", 0.1818, 0.1739, 0.5873], ["N", 0.3354, 0.5095, 0.5868], ["N", 0.5084, 0.839, 0.5881], ["N", 0.5131, 0.3421, 0.5903], ["N", 0.6742, 0.6734, 0.5855], ["N", 0.846, 0.0105, 0.5869], ["N", 0.6699, 0.1722, 0.59], ["N", 0.8445, 0.5067, 0.5888], ["N", 0.9998, 0.8382, 0.5876], ["N", 0.0103, 0.335, 0.5912], ["Ga", 0.1671, 0.6671, 0.5458], ["Ga", 0.3346, 0.9987, 0.546], ["Ga", 0.1686, 0.1677, 0.5461], ["Ga", 0.3322, 0.5011, 0.5455], ["Ga", 0.5002, 0.8344, 0.5464], ["Ga", 0.5019, 0.3336, 0.5468], ["Ga", 0.668, 0.6681, 0.5446], ["Ga", 0.8356, 0.0016, 0.5455], ["Ga", 0.6657, 0.1666, 0.5473], ["Ga", 0.834, 0.5004, 0.5462], ["Ga", 1.0, 0.8344, 0.5459], ["Ga", 0.0017, 0.333, 0.5468], ["N", 0.0, 0.5, 0.5324], ["N", 0.1667, 0.8333, 0.5324], ["N", 0.0, 0.0, 0.5324], ["N", 0.1667, 0.3333, 0.5324], ["N", 0.3333, 0.6667, 0.5324], ["N", 0.3333, 0.1667, 0.5324], ["N", 0.5, 0.5, 0.5324], ["N", 0.6667, 0.8333, 0.5324], ["N", 0.5, 0.0, 0.5324], ["N", 0.6667, 0.3333, 0.5324], ["N", 0.8333, 0.6667, 0.5324], ["N", 0.8333, 0.1667, 0.5324], ["Ga", 0.0, 0.5, 0.4904], ["Ga", 0.1667, 0.8333, 0.4904], ["Ga", 0.0, 0.0, 0.4904], ["Ga", 0.1667, 0.3333, 0.4904], ["Ga", 0.3333, 0.6667, 0.4904], ["Ga", 0.3333, 0.1667, 0.4904], ["Ga", 0.5, 0.5, 0.4904], ["Ga", 0.6667, 0.8333, 0.4904], ["Ga", 0.5, 0.0, 0.4904], ["Ga", 0.6667, 0.3333, 0.4904], ["Ga", 0.8333, 0.6667, 0.4904], ["Ga", 0.8333, 0.1667, 0.4904], ["N", 0.1667, 0.6667, 0.4767], ["N", 0.3333, 1.0, 0.4767], ["N", 0.1667, 0.1667, 0.4767], ["N", 0.3333, 0.5, 0.4767], ["N", 0.5, 0.8333, 0.4767], ["N", 0.5, 0.3333, 0.4767], ["N", 0.6667, 0.6667, 0.4767], ["N", 0.8333, 1.0, 0.4767], ["N", 0.6667, 0.1667, 0.4767], ["N", 0.8333, 0.5, 0.4767], ["N", 0.0, 0.8333, 0.4767], ["N", 1.0, 0.3333, 0.4767], ["Ga", 0.1667, 0.6667, 0.4347], ["Ga", 0.3333, 1.0, 0.4347], ["Ga", 0.1667, 0.1667, 0.4347], ["Ga", 0.3333, 0.5, 0.4347], ["Ga", 0.5, 0.8333, 0.4347], ["Ga", 0.5, 0.3333, 0.4347], ["Ga", 0.6667, 0.6667, 0.4347], ["Ga", 0.8333, 1.0, 0.4347], ["Ga", 0.6667, 0.1667, 0.4347], ["Ga", 0.8333, 0.5, 0.4347], ["Ga", 0.0, 0.8333, 0.4347], ["Ga", 1.0, 0.3333, 0.4347], ["N", 0.0, 0.5, 0.421], ["N", 0.1667, 0.8333, 0.421], ["N", 0.0, 0.0, 0.421], ["N", 0.1667, 0.3333, 0.421], ["N", 0.3333, 0.6667, 0.421], ["N", 0.3333, 0.1667, 0.421], ["N", 0.5, 0.5, 0.421], ["N", 0.6667, 0.8333, 0.421], ["N", 0.5, 0.0, 0.421], ["N", 0.6667, 0.3333, 0.421], ["N", 0.8333, 0.6667, 0.421], ["N", 0.8333, 0.1667, 0.421], ["Ga", 0.0, 0.5, 0.379], ["Ga", 0.1667, 0.8333, 0.379], ["Ga", 0.0, 0.0, 0.379], ["Ga", 0.1667, 0.3333, 0.379], ["Ga", 0.3333, 0.6667, 0.379], ["Ga", 0.3333, 0.1667, 0.379], ["Ga", 0.5, 0.5, 0.379], ["Ga", 0.6667, 0.8333, 0.379], ["Ga", 0.5, 0.0, 0.379], ["Ga", 0.6667, 0.3333, 0.379], ["Ga", 0.8333, 0.6667, 0.379], ["Ga", 0.8333, 0.1667, 0.379], ["N", 0.1667, 0.6667, 0.3653], ["N", 0.3333, 1.0, 0.3653], ["N", 0.1667, 0.1667, 0.3653], ["N", 0.3333, 0.5, 0.3653], ["N", 0.5, 0.8333, 0.3653], ["N", 0.5, 0.3333, 0.3653], ["N", 0.6667, 0.6667, 0.3653], ["N", 0.8333, 1.0, 0.3653], ["N", 0.6667, 0.1667, 0.3653], ["N", 0.8333, 0.5, 0.3653], ["N", 0.0, 0.8333, 0.3653], ["N", 1.0, 0.3333, 0.3653], ["H", 0.3333, 1.0, 0.3434], ["H", 0.1667, 0.1667, 0.3434], ["H", 0.3333, 0.5, 0.3434], ["H", 0.5, 0.8333, 0.3434], ["H", 0.6667, 0.6667, 0.3434], ["H", 0.6667, 0.1667, 0.3434], ["H", 0.8333, 0.5, 0.3434], ["H", 0.0, 0.8333, 0.3434], ["H", 1.0, 0.3333, 0.3434], ["Ga", 0.0018, 0.5, 0.9997], ["Ga", 0.1671, 0.829, 0.9989], ["Ga", 0.0033, 0.9921, 0.9997], ["Ga", 0.1604, 0.3242, 0.0008], ["Ga", 0.3321, 0.6637, 0.9986], ["Ga", 0.3329, 0.1715, 0.0017], ["Ga", 0.5084, 0.5031, 0.9982], ["Ga", 0.6689, 0.8299, 0.9954], ["Ga", 0.4986, 0.9964, 0.0064], ["Ga", 0.6618, 0.3323, 0.0028], ["Ga", 0.8394, 0.6682, 0.998], ["Ga", 0.8373, 0.1714, 0.9984], ["N", 0.1684, 0.6643, 0.0147], ["N", 0.3334, 0.001, 0.013], ["N", 0.1632, 0.1633, 0.0155], ["N", 0.3335, 0.4951, 0.011], ["N", 0.5023, 0.8305, 0.0126], ["N", 0.5004, 0.3354, 0.0156], ["N", 0.6713, 0.6693, 0.0136], ["N", 0.8343, 0.0006, 0.0107], ["N", 0.6676, 0.1647, 0.0136], ["N", 0.8324, 0.4971, 0.0128], ["N", 0.0022, 0.8278, 0.0151], ["N", 0.0001, 0.333, 0.0141], ["Ga", 0.1669, 0.6667, 0.0556], ["Ga", 0.331, 0.9996, 0.0561], ["Ga", 0.1655, 0.1659, 0.0564], ["Ga", 0.3339, 0.4991, 0.0545], ["Ga", 0.5008, 0.8306, 0.0556], ["Ga", 0.4998, 0.3345, 0.0565], ["Ga", 0.6679, 0.6672, 0.0548], ["Ga", 0.8333, 0.9993, 0.054], ["Ga", 0.6686, 0.1676, 0.0565], ["Ga", 0.8343, 0.5015, 0.0553], ["Ga", 0.9999, 0.8323, 0.0558], ["Ga", 0.0003, 0.3337, 0.0558], ["N", 0.0, 0.5, 0.0694], ["N", 0.1667, 0.8333, 0.0694], ["N", 0.0, 0.0, 0.0694], ["N", 0.1667, 0.3333, 0.0694], ["N", 0.3333, 0.6667, 0.0694], ["N", 0.3333, 0.1667, 0.0694], ["N", 0.5, 0.5, 0.0694], ["N", 0.6667, 0.8333, 0.0694], ["N", 0.5, 0.0, 0.0694], ["N", 0.6667, 0.3333, 0.0694], ["N", 0.8333, 0.6667, 0.0694], ["N", 0.8333, 0.1667, 0.0694], ["Ga", 0.0, 0.5, 0.1114], ["Ga", 0.1667, 0.8333, 0.1114], ["Ga", 0.0, 0.0, 0.1114], ["Ga", 0.1667, 0.3333, 0.1114], ["Ga", 0.3333, 0.6667, 0.1114], ["Ga", 0.3333, 0.1667, 0.1114], ["Ga", 0.5, 0.5, 0.1114], ["Ga", 0.6667, 0.8333, 0.1114], ["Ga", 0.5, 0.0, 0.1114], ["Ga", 0.6667, 0.3333, 0.1114], ["Ga", 0.8333, 0.6667, 0.1114], ["Ga", 0.8333, 0.1667, 0.1114], ["N", 0.1667, 0.6667, 0.1252], ["N", 0.3333, 1.0, 0.1252], ["N", 0.1667, 0.1667, 0.1252], ["N", 0.3333, 0.5, 0.1252], ["N", 0.5, 0.8333, 0.1252], ["N", 0.5, 0.3333, 0.1252], ["N", 0.6667, 0.6667, 0.1252], ["N", 0.8333, 1.0, 0.1252], ["N", 0.6667, 0.1667, 0.1252], ["N", 0.8333, 0.5, 0.1252], ["N", 0.0, 0.8333, 0.1252], ["N", 1.0, 0.3333, 0.1252], ["Ga", 0.1667, 0.6667, 0.1671], ["Ga", 0.3333, 1.0, 0.1671], ["Ga", 0.1667, 0.1667, 0.1671], ["Ga", 0.3333, 0.5, 0.1671], ["Ga", 0.5, 0.8333, 0.1671], ["Ga", 0.5, 0.3333, 0.1671], ["Ga", 0.6667, 0.6667, 0.1671], ["Ga", 0.8333, 1.0, 0.1671], ["Ga", 0.6667, 0.1667, 0.1671], ["Ga", 0.8333, 0.5, 0.1671], ["Ga", 0.0, 0.8333, 0.1671], ["Ga", 1.0, 0.3333, 0.1671], ["N", 0.0, 0.5, 0.1809], ["N", 0.1667, 0.8333, 0.1809], ["N", 0.0, 0.0, 0.1809], ["N", 0.1667, 0.3333, 0.1809], ["N", 0.3333, 0.6667, 0.1809], ["N", 0.3333, 0.1667, 0.1809], ["N", 0.5, 0.5, 0.1809], ["N", 0.6667, 0.8333, 0.1809], ["N", 0.5, 0.0, 0.1809], ["N", 0.6667, 0.3333, 0.1809], ["N", 0.8333, 0.6667, 0.1809], ["N", 0.8333, 0.1667, 0.1809], ["Ga", 0.0, 0.5, 0.2228], ["Ga", 0.1667, 0.8333, 0.2228], ["Ga", 0.0, 0.0, 0.2228], ["Ga", 0.1667, 0.3333, 0.2228], ["Ga", 0.3333, 0.6667, 0.2228], ["Ga", 0.3333, 0.1667, 0.2228], ["Ga", 0.5, 0.5, 0.2228], ["Ga", 0.6667, 0.8333, 0.2228], ["Ga", 0.5, 0.0, 0.2228], ["Ga", 0.6667, 0.3333, 0.2228], ["Ga", 0.8333, 0.6667, 0.2228], ["Ga", 0.8333, 0.1667, 0.2228], ["N", 0.1667, 0.6667, 0.2366], ["N", 0.3333, 1.0, 0.2366], ["N", 0.1667, 0.1667, 0.2366], ["N", 0.3333, 0.5, 0.2366], ["N", 0.5, 0.8333, 0.2366], ["N", 0.5, 0.3333, 0.2366], ["N", 0.6667, 0.6667, 0.2366], ["N", 0.8333, 1.0, 0.2366], ["N", 0.6667, 0.1667, 0.2366], ["N", 0.8333, 0.5, 0.2366], ["N", 0.0, 0.8333, 0.2366], ["N", 1.0, 0.3333, 0.2366], ["H", 0.3333, 1.0, 0.2585], ["H", 0.1667, 0.1667, 0.2585], ["H", 0.3333, 0.5, 0.2585], ["H", 0.5, 0.8333, 0.2585], ["H", 0.6667, 0.6667, 0.2585], ["H", 0.6667, 0.1667, 0.2585], ["H", 0.8333, 0.5, 0.2585], ["H", 0.0, 0.8333, 0.2585], ["H", 1.0, 0.3333, 0.2585], ["Si", 0.7368, 0.6254, 0.8813], ["N", 0.9485, 0.9877, 0.8666], ["O", 0.3252, 0.8759, 0.8962], ["N", 0.2364, 0.1191, 0.6824], ["Si", 0.2548, 0.5911, 0.7671], ["Si", 0.1667, 0.7071, 0.6578], ["O", 0.5822, 0.8944, 0.8953], ["N", 0.1264, 0.5378, 0.854], ["Al", 0.688, 0.4933, 0.6693], ["O", 0.7155, 0.4757, 0.8776], ["Al", 0.7652, 0.8955, 0.7857], ["O", 0.3845, 0.6835, 0.8643], ["Al", 0.4191, 0.2133, 0.882], ["O", 0.2878, 0.6509, 0.8001], ["O", 0.3218, 0.2822, 0.7271], ["O", 0.1572, 0.1575, 0.9156], ["O", 0.5999, 0.8879, 0.7905], ["N", 0.5911, 0.7528, 0.7358], ["O", 0.0695, 0.0603, 0.727], ["N", 0.8583, 0.7006, 0.9571], ["Al", 0.1598, 0.4363, 0.6688], ["Si", 0.4895, 0.3364, 0.9473], ["Al", 0.9556, 0.5084, 0.7782], ["Si", 0.6827, 0.2121, 0.943], ["Si", 0.7009, 0.9274, 0.7252], ["O", 0.5092, 0.8001, 0.6864], ["O", 0.4907, 0.3656, 0.6675], ["N", 0.8711, 0.0244, 0.922], ["O", 0.2619, 0.0553, 0.8767], ["N", 0.5605, 0.485, 0.7549], ["N", 0.3345, 0.2302, 0.9636], ["O", 0.568, 0.0554, 0.935], ["N", 0.9809, 0.6665, 0.8031], ["N", 0.5797, 0.2398, 0.7544], ["N", 0.5534, 0.9881, 0.6489], ["Si", 0.1355, 0.1903, 0.6613], ["O", 0.8027, 0.7002, 0.8489], ["O", 0.441, 0.9874, 0.7847], ["Si", 0.2934, 0.3271, 0.8442], ["O", 0.3115, 0.6701, 0.96], ["Si", 0.171, 0.1341, 0.7924], ["O", 0.7855, 0.6872, 0.725], ["N", 0.313, 0.7161, 0.641], ["N", 0.7771, 0.7325, 0.781], ["N", 0.3333, 0.7353, 0.7431], ["O", 0.0927, 0.5073, 0.7609], ["Al", 0.2316, 0.6878, 0.8808], ["N", 0.7759, 0.0102, 0.6926], ["N", 0.8748, 0.9713, 0.8167], ["Si", 0.3847, 0.3817, 0.7555], ["Si", 0.8991, 0.1894, 0.698], ["Si", 0.5345, 0.8278, 0.8629], ["N", 0.1653, 0.1759, 0.8268], ["O", 0.3222, 0.526, 0.6904], ["N", 0.8339, 0.2217, 0.9574], ["O", 0.8075, 0.1363, 0.6417], ["N", 0.2972, 0.0156, 0.7344], ["Si", 0.0272, 0.8286, 0.9463], ["O", 0.4753, 0.3135, 0.9138], ["O", 0.9553, 0.2281, 0.7309], ["Si", 0.4147, 0.84, 0.6664], ["N", 0.8244, 0.9789, 0.7513], ["Al", 0.5651, 0.0038, 0.8116], ["N", 0.5639, 0.1741, 0.881], ["N", 0.0439, 0.7423, 0.7383], ["O", 0.1256, 0.9743, 0.7855], ["Si", 0.6584, 0.6913, 0.6496], ["N", 0.7739, 0.3474, 0.9191], ["Si", 0.1691, 0.6577, 0.9476], ["Al", 0.6981, 0.875, 0.922], ["Al", 0.7917, 0.6159, 0.8079], ["O", 0.1371, 0.7745, 0.8616], ["O", 0.4262, 0.3186, 0.854], ["Al", 0.6217, 0.1793, 0.7217], ["O", 0.341, 0.4579, 0.8225], ["N", 0.0649, 0.0414, 0.6412], ["O", 0.6804, 0.4401, 0.8009], ["Al", 0.0632, 0.6408, 0.8347], ["Si", 0.9977, 0.1017, 0.8385], ["N", 0.7324, 0.3639, 0.6465], ["Si", 0.8763, 0.4311, 0.6725], ["Si", 0.4155, 0.1929, 0.6708], ["N", 0.2439, 0.3539, 0.6441], ["N", 0.154, 0.7967, 0.9588], ["O", 0.0778, 0.1858, 0.7747], ["O", 0.5032, 0.587, 0.6341], ["Si", 0.8844, 0.6147, 0.7255], ["O", 0.5031, 0.9302, 0.8447], ["N", 0.1204, 0.8188, 0.6415], ["O", 0.3361, 0.2355, 0.7791], ["Si", 0.9338, 0.3924, 0.9346], ["Si", 0.1875, 0.8985, 0.8874], ["Al", 0.6599, 0.1838, 0.6628], ["O", 0.0824, 0.2318, 0.9611], ["N", 0.3545, 0.1065, 0.6389], ["Si", 0.9838, 0.1143, 0.7466], ["Al", 0.2259, 0.8237, 0.7254], ["Al", 0.4231, 0.6793, 0.7145], ["O", 0.6094, 0.608, 0.6799], ["N", 0.65, 0.7869, 0.9562], ["Al", 0.5058, 0.0101, 0.8997], ["N", 0.8236, 0.4917, 0.7524], ["O", 0.9598, 0.2304, 0.8448], ["Al", 0.2847, 0.5699, 0.8329], ["Al", 0.4169, 0.478, 0.665], ["N", 0.7168, 0.853, 0.6393], ["O", 0.8318, 0.3436, 0.8612], ["N", 0.0216, 0.5096, 0.9596], ["N", 0.8062, 0.2714, 0.6918], ["Si", 0.8499, 0.2812, 0.8306], ["N", 0.2654, 0.8049, 0.6868], ["Si", 0.7112, 0.9807, 0.6574], ["N", 0.7033, 0.7009, 0.9075], ["O", 0.7161, 0.157, 0.8167], ["Si", 0.8205, 0.8671, 0.8463], ["N", 0.0054, 0.3233, 0.9123], ["O", 0.6011, 0.0038, 0.7334], ["N", 0.0464, 0.2515, 0.6791], ["O", 0.933, 0.4043, 0.8085], ["N", 0.5255, 0.1637, 0.6891], ["N", 0.8453, 0.5424, 0.6914], ["O", 0.6005, 0.2748, 0.9631], ["Si", 0.7129, 0.3245, 0.8848], ["Al", 0.066, 0.3681, 0.8749], ["N", 0.0494, 0.5193, 0.6581], ["Si", 0.1829, 0.9904, 0.6512], ["N", 0.0659, 0.986, 0.9623], ["Al", 0.407, 0.1073, 0.765], ["Si", 0.2318, 0.1108, 0.7201], ["Al", 0.489, 0.8803, 0.7615], ["Si", 0.9495, 0.1839, 0.9354], ["Si", 0.6721, 0.6636, 0.7494], ["Si", 0.6594, 0.4053, 0.7661], ["Si", 0.1727, 0.1492, 0.9495], ["Al", 0.0093, 0.8017, 0.7737], ["O", 0.21, 0.3475, 0.8704], ["O", 0.3205, 0.4865, 0.7585], ["O", 0.7585, 0.628, 0.639], ["N", 0.5677, 0.5027, 0.9591], ["O", 0.6524, 0.7993, 0.8505], ["N", 0.0487, 0.8581, 0.9093], ["Al", 0.0085, 0.004, 0.9033], ["O", 0.1524, 0.6239, 0.9132], ["Si", 0.6942, 0.6637, 0.9461]]}, "structure_after_r2scan": {"lattice_angstrom": [[9.567, 5.524, 0.0], [-9.567, 5.524, 0.0], [0.0, 0.0, 46.619]], "sites_fractional": [["Ga", 0.0061, 0.5011, 0.6019], ["Ga", 0.1614, 0.8318, 0.6009], ["Ga", 0.0063, 0.0087, 0.6018], ["Ga", 0.1844, 0.3379, 0.6037], ["Ga", 0.336, 0.676, 0.6033], ["Ga", 0.3424, 0.1638, 0.6014], ["Ga", 0.4998, 0.5093, 0.5975], ["Ga", 0.675, 0.8411, 0.599], ["Ga", 0.5023, 0.9983, 0.6056], ["Ga", 0.6794, 0.3436, 0.6058], ["Ga", 0.8327, 0.6694, 0.601], ["Ga", 0.8324, 0.1659, 0.6023], ["N", 0.1644, 0.6664, 0.5877], ["N", 0.3362, 0.9926, 0.5874], ["N", 0.1783, 0.1726, 0.5873], ["N", 0.3315, 0.5079, 0.5869], ["N", 0.505, 0.8376, 0.5883], ["N", 0.5089, 0.3408, 0.5902], ["N", 0.6708, 0.6721, 0.5857], ["N", 0.8416, 0.0085, 0.587], ["N", 0.6662, 0.1708, 0.5899], ["N", 0.8416, 0.5055, 0.5892], ["N", 0.9962, 0.8369, 0.5875], ["N", 0.0061, 0.3332, 0.5913], ["Ga", 0.1665, 0.6667, 0.546], ["Ga", 0.3343, 0.9984, 0.5462], ["Ga", 0.1683, 0.1677, 0.5462], ["Ga", 0.3315, 0.501, 0.5457], ["Ga", 0.4998, 0.8343, 0.5465], ["Ga", 0.5015, 0.3334, 0.5469], ["Ga", 0.6678, 0.6681, 0.5448], ["Ga", 0.8352, 0.0014, 0.5456], ["Ga", 0.6651, 0.1664, 0.5474], ["Ga", 0.8342, 0.5004, 0.5465], ["Ga", 0.9993, 0.8341, 0.546], ["Ga", 0.0012, 0.333, 0.5471], ["N", 0.0, 0.5, 0.5324], ["N", 0.1667, 0.8333, 0.5324], ["N", 0.0, 0.0, 0.5324], ["N", 0.1667, 0.3333, 0.5324], ["N", 0.3333, 0.6667, 0.5324], ["N", 0.3333, 0.1667, 0.5324], ["N", 0.5, 0.5, 0.5324], ["N", 0.6667, 0.8333, 0.5324], ["N", 0.5, 0.0, 0.5324], ["N", 0.6667, 0.3333, 0.5324], ["N", 0.8333, 0.6667, 0.5324], ["N", 0.8333, 0.1667, 0.5324], ["Ga", 0.0, 0.5, 0.4904], ["Ga", 0.1667, 0.8333, 0.4904], ["Ga", 0.0, 0.0, 0.4904], ["Ga", 0.1667, 0.3333, 0.4904], ["Ga", 0.3333, 0.6667, 0.4904], ["Ga", 0.3333, 0.1667, 0.4904], ["Ga", 0.5, 0.5, 0.4904], ["Ga", 0.6667, 0.8333, 0.4904], ["Ga", 0.5, 0.0, 0.4904], ["Ga", 0.6667, 0.3333, 0.4904], ["Ga", 0.8333, 0.6667, 0.4904], ["Ga", 0.8333, 0.1667, 0.4904], ["N", 0.1667, 0.6667, 0.4767], ["N", 0.3333, 1.0, 0.4767], ["N", 0.1667, 0.1667, 0.4767], ["N", 0.3333, 0.5, 0.4767], ["N", 0.5, 0.8333, 0.4767], ["N", 0.5, 0.3333, 0.4767], ["N", 0.6667, 0.6667, 0.4767], ["N", 0.8333, 1.0, 0.4767], ["N", 0.6667, 0.1667, 0.4767], ["N", 0.8333, 0.5, 0.4767], ["N", 0.0, 0.8333, 0.4767], ["N", 1.0, 0.3333, 0.4767], ["Ga", 0.1667, 0.6667, 0.4347], ["Ga", 0.3333, 1.0, 0.4347], ["Ga", 0.1667, 0.1667, 0.4347], ["Ga", 0.3333, 0.5, 0.4347], ["Ga", 0.5, 0.8333, 0.4347], ["Ga", 0.5, 0.3333, 0.4347], ["Ga", 0.6667, 0.6667, 0.4347], ["Ga", 0.8333, 1.0, 0.4347], ["Ga", 0.6667, 0.1667, 0.4347], ["Ga", 0.8333, 0.5, 0.4347], ["Ga", 0.0, 0.8333, 0.4347], ["Ga", 1.0, 0.3333, 0.4347], ["N", 0.0, 0.5, 0.421], ["N", 0.1667, 0.8333, 0.421], ["N", 0.0, 0.0, 0.421], ["N", 0.1667, 0.3333, 0.421], ["N", 0.3333, 0.6667, 0.421], ["N", 0.3333, 0.1667, 0.421], ["N", 0.5, 0.5, 0.421], ["N", 0.6667, 0.8333, 0.421], ["N", 0.5, 0.0, 0.421], ["N", 0.6667, 0.3333, 0.421], ["N", 0.8333, 0.6667, 0.421], ["N", 0.8333, 0.1667, 0.421], ["Ga", 0.0, 0.5, 0.379], ["Ga", 0.1667, 0.8333, 0.379], ["Ga", 0.0, 0.0, 0.379], ["Ga", 0.1667, 0.3333, 0.379], ["Ga", 0.3333, 0.6667, 0.379], ["Ga", 0.3333, 0.1667, 0.379], ["Ga", 0.5, 0.5, 0.379], ["Ga", 0.6667, 0.8333, 0.379], ["Ga", 0.5, 0.0, 0.379], ["Ga", 0.6667, 0.3333, 0.379], ["Ga", 0.8333, 0.6667, 0.379], ["Ga", 0.8333, 0.1667, 0.379], ["N", 0.1667, 0.6667, 0.3653], ["N", 0.3333, 1.0, 0.3653], ["N", 0.1667, 0.1667, 0.3653], ["N", 0.3333, 0.5, 0.3653], ["N", 0.5, 0.8333, 0.3653], ["N", 0.5, 0.3333, 0.3653], ["N", 0.6667, 0.6667, 0.3653], ["N", 0.8333, 1.0, 0.3653], ["N", 0.6667, 0.1667, 0.3653], ["N", 0.8333, 0.5, 0.3653], ["N", 0.0, 0.8333, 0.3653], ["N", 1.0, 0.3333, 0.3653], ["H", 0.3333, 1.0, 0.3434], ["H", 0.1667, 0.1667, 0.3434], ["H", 0.3333, 0.5, 0.3434], ["H", 0.5, 0.8333, 0.3434], ["H", 0.6667, 0.6667, 0.3434], ["H", 0.6667, 0.1667, 0.3434], ["H", 0.8333, 0.5, 0.3434], ["H", 0.0, 0.8333, 0.3434], ["H", 1.0, 0.3333, 0.3434], ["Ga", 0.9977, 0.498, 0.9998], ["Ga", 0.1623, 0.8259, 0.9987], ["Ga", 0.9992, 0.9894, 0.9998], ["Ga", 0.1567, 0.3221, 0.0006], ["Ga", 0.3283, 0.662, 0.9986], ["Ga", 0.3287, 0.1695, 0.0017], ["Ga", 0.5048, 0.5011, 0.9984], ["Ga", 0.6642, 0.8272, 0.9956], ["Ga", 0.4954, 0.9952, 0.0057], ["Ga", 0.6575, 0.3304, 0.0029], ["Ga", 0.8347, 0.6666, 0.9982], ["Ga", 0.8335, 0.1695, 0.9986], ["N", 0.1649, 0.6625, 0.0147], ["N", 0.3295, 0.9987, 0.0129], ["N", 0.1592, 0.1613, 0.0156], ["N", 0.3301, 0.4935, 0.0111], ["N", 0.4984, 0.8292, 0.0126], ["N", 0.4965, 0.3335, 0.0157], ["N", 0.6676, 0.6671, 0.0137], ["N", 0.8308, 0.9988, 0.0109], ["N", 0.6641, 0.1636, 0.0137], ["N", 0.8284, 0.4954, 0.0129], ["N", 0.9987, 0.8255, 0.0152], ["N", 0.9969, 0.3312, 0.0141], ["Ga", 0.1664, 0.6664, 0.0555], ["Ga", 0.3307, 0.9993, 0.0558], ["Ga", 0.1649, 0.1659, 0.0563], ["Ga", 0.3332, 0.4988, 0.0544], ["Ga", 0.5004, 0.8307, 0.0554], ["Ga", 0.4994, 0.3344, 0.0565], ["Ga", 0.6675, 0.667, 0.0549], ["Ga", 0.8328, 0.9991, 0.054], ["Ga", 0.6679, 0.1672, 0.0563], ["Ga", 0.8337, 0.5013, 0.0552], ["Ga", 0.9995, 0.8319, 0.0558], ["Ga", 1.0, 0.3335, 0.0557], ["N", 0.0, 0.5, 0.0694], ["N", 0.1667, 0.8333, 0.0694], ["N", 0.0, 0.0, 0.0694], ["N", 0.1667, 0.3333, 0.0694], ["N", 0.3333, 0.6667, 0.0694], ["N", 0.3333, 0.1667, 0.0694], ["N", 0.5, 0.5, 0.0694], ["N", 0.6667, 0.8333, 0.0694], ["N", 0.5, 0.0, 0.0694], ["N", 0.6667, 0.3333, 0.0694], ["N", 0.8333, 0.6667, 0.0694], ["N", 0.8333, 0.1667, 0.0694], ["Ga", 0.0, 0.5, 0.1114], ["Ga", 0.1667, 0.8333, 0.1114], ["Ga", 0.0, 0.0, 0.1114], ["Ga", 0.1667, 0.3333, 0.1114], ["Ga", 0.3333, 0.6667, 0.1114], ["Ga", 0.3333, 0.1667, 0.1114], ["Ga", 0.5, 0.5, 0.1114], ["Ga", 0.6667, 0.8333, 0.1114], ["Ga", 0.5, 0.0, 0.1114], ["Ga", 0.6667, 0.3333, 0.1114], ["Ga", 0.8333, 0.6667, 0.1114], ["Ga", 0.8333, 0.1667, 0.1114], ["N", 0.1667, 0.6667, 0.1252], ["N", 0.3333, 1.0, 0.1252], ["N", 0.1667, 0.1667, 0.1252], ["N", 0.3333, 0.5, 0.1252], ["N", 0.5, 0.8333, 0.1252], ["N", 0.5, 0.3333, 0.1252], ["N", 0.6667, 0.6667, 0.1252], ["N", 0.8333, 1.0, 0.1252], ["N", 0.6667, 0.1667, 0.1252], ["N", 0.8333, 0.5, 0.1252], ["N", 0.0, 0.8333, 0.1252], ["N", 1.0, 0.3333, 0.1252], ["Ga", 0.1667, 0.6667, 0.1671], ["Ga", 0.3333, 1.0, 0.1671], ["Ga", 0.1667, 0.1667, 0.1671], ["Ga", 0.3333, 0.5, 0.1671], ["Ga", 0.5, 0.8333, 0.1671], ["Ga", 0.5, 0.3333, 0.1671], ["Ga", 0.6667, 0.6667, 0.1671], ["Ga", 0.8333, 1.0, 0.1671], ["Ga", 0.6667, 0.1667, 0.1671], ["Ga", 0.8333, 0.5, 0.1671], ["Ga", 0.0, 0.8333, 0.1671], ["Ga", 1.0, 0.3333, 0.1671], ["N", 0.0, 0.5, 0.1809], ["N", 0.1667, 0.8333, 0.1809], ["N", 0.0, 0.0, 0.1809], ["N", 0.1667, 0.3333, 0.1809], ["N", 0.3333, 0.6667, 0.1809], ["N", 0.3333, 0.1667, 0.1809], ["N", 0.5, 0.5, 0.1809], ["N", 0.6667, 0.8333, 0.1809], ["N", 0.5, 0.0, 0.1809], ["N", 0.6667, 0.3333, 0.1809], ["N", 0.8333, 0.6667, 0.1809], ["N", 0.8333, 0.1667, 0.1809], ["Ga", 0.0, 0.5, 0.2228], ["Ga", 0.1667, 0.8333, 0.2228], ["Ga", 0.0, 0.0, 0.2228], ["Ga", 0.1667, 0.3333, 0.2228], ["Ga", 0.3333, 0.6667, 0.2228], ["Ga", 0.3333, 0.1667, 0.2228], ["Ga", 0.5, 0.5, 0.2228], ["Ga", 0.6667, 0.8333, 0.2228], ["Ga", 0.5, 0.0, 0.2228], ["Ga", 0.6667, 0.3333, 0.2228], ["Ga", 0.8333, 0.6667, 0.2228], ["Ga", 0.8333, 0.1667, 0.2228], ["N", 0.1667, 0.6667, 0.2366], ["N", 0.3333, 1.0, 0.2366], ["N", 0.1667, 0.1667, 0.2366], ["N", 0.3333, 0.5, 0.2366], ["N", 0.5, 0.8333, 0.2366], ["N", 0.5, 0.3333, 0.2366], ["N", 0.6667, 0.6667, 0.2366], ["N", 0.8333, 1.0, 0.2366], ["N", 0.6667, 0.1667, 0.2366], ["N", 0.8333, 0.5, 0.2366], ["N", 0.0, 0.8333, 0.2366], ["N", 1.0, 0.3333, 0.2366], ["H", 0.3333, 1.0, 0.2585], ["H", 0.1667, 0.1667, 0.2585], ["H", 0.3333, 0.5, 0.2585], ["H", 0.5, 0.8333, 0.2585], ["H", 0.6667, 0.6667, 0.2585], ["H", 0.6667, 0.1667, 0.2585], ["H", 0.8333, 0.5, 0.2585], ["H", 0.0, 0.8333, 0.2585], ["H", 1.0, 0.3333, 0.2585], ["Si", 0.7264, 0.6221, 0.8816], ["N", 0.9384, 0.9835, 0.8668], ["O", 0.3109, 0.869, 0.8959], ["N", 0.2249, 0.1152, 0.6825], ["Si", 0.2401, 0.5844, 0.7674], ["Si", 0.1577, 0.7044, 0.6577], ["O", 0.5698, 0.8909, 0.8961], ["N", 0.1189, 0.5284, 0.8549], ["Al", 0.6781, 0.4902, 0.6695], ["O", 0.7025, 0.4709, 0.8785], ["Al", 0.7529, 0.8921, 0.7858], ["O", 0.3753, 0.6872, 0.8635], ["Al", 0.4029, 0.2035, 0.8824], ["O", 0.2761, 0.6445, 0.8003], ["O", 0.3087, 0.2773, 0.7271], ["O", 0.1489, 0.1488, 0.9156], ["O", 0.588, 0.8854, 0.7905], ["N", 0.5785, 0.7486, 0.736], ["O", 0.0567, 0.0572, 0.7268], ["N", 0.8501, 0.6967, 0.9574], ["Al", 0.1502, 0.433, 0.6688], ["Si", 0.4798, 0.333, 0.9472], ["Al", 0.9423, 0.5096, 0.7787], ["Si", 0.6729, 0.2075, 0.9435], ["Si", 0.6875, 0.9234, 0.7255], ["O", 0.4982, 0.7974, 0.687], ["O", 0.4805, 0.3624, 0.668], ["N", 0.8619, 0.0178, 0.9225], ["O", 0.2468, 0.045, 0.8757], ["N", 0.5469, 0.4804, 0.7553], ["N", 0.326, 0.226, 0.9638], ["O", 0.5548, 0.0496, 0.9368], ["N", 0.9678, 0.6649, 0.8032], ["N", 0.5654, 0.2345, 0.7548], ["N", 0.5437, 0.9853, 0.6491], ["Si", 0.1255, 0.1874, 0.6615], ["O", 0.7893, 0.6956, 0.8489], ["O", 0.4287, 0.9841, 0.7852], ["Si", 0.2833, 0.3197, 0.8444], ["O", 0.3042, 0.6653, 0.9602], ["Si", 0.157, 0.1304, 0.7923], ["O", 0.7707, 0.6796, 0.725], ["N", 0.305, 0.714, 0.6412], ["N", 0.7653, 0.7297, 0.7809], ["N", 0.3179, 0.7287, 0.7436], ["O", 0.0767, 0.4987, 0.7626], ["Al", 0.218, 0.6813, 0.8805], ["N", 0.7642, 0.0079, 0.6928], ["N", 0.8604, 0.9681, 0.8171], ["Si", 0.3714, 0.3768, 0.7556], ["Si", 0.8882, 0.1869, 0.698], ["Si", 0.526, 0.8302, 0.8632], ["N", 0.1528, 0.1719, 0.8266], ["O", 0.3118, 0.5233, 0.6904], ["N", 0.8252, 0.2167, 0.9577], ["O", 0.798, 0.1321, 0.6416], ["N", 0.2837, 0.0107, 0.7347], ["Si", 0.0188, 0.8229, 0.9461], ["O", 0.4608, 0.3087, 0.9138], ["O", 0.9447, 0.2257, 0.7307], ["Si", 0.4048, 0.8372, 0.6669], ["N", 0.8114, 0.9766, 0.7514], ["Al", 0.5607, 0.0079, 0.8111], ["N", 0.549, 0.1668, 0.8827], ["N", 0.0302, 0.7371, 0.7388], ["O", 0.1105, 0.9708, 0.7852], ["Si", 0.65, 0.6881, 0.6497], ["N", 0.7639, 0.3426, 0.9197], ["Si", 0.1616, 0.6519, 0.9475], ["Al", 0.6878, 0.8699, 0.9222], ["Al", 0.7786, 0.6134, 0.8081], ["O", 0.1183, 0.7583, 0.8615], ["O", 0.4146, 0.3068, 0.8536], ["Al", 0.6065, 0.1728, 0.7224], ["O", 0.3342, 0.4547, 0.8239], ["N", 0.0555, 0.0392, 0.6411], ["O", 0.6685, 0.4371, 0.8011], ["Al", 0.0383, 0.6126, 0.8341], ["Si", 0.9854, 0.0974, 0.8386], ["N", 0.7224, 0.3611, 0.6467], ["Si", 0.8657, 0.4275, 0.6725], ["Si", 0.405, 0.1897, 0.6712], ["N", 0.2355, 0.3515, 0.6444], ["N", 0.146, 0.7909, 0.9587], ["O", 0.0645, 0.1828, 0.7747], ["O", 0.4952, 0.5833, 0.6341], ["Si", 0.8716, 0.6099, 0.7258], ["O", 0.5053, 0.9386, 0.8448], ["N", 0.1127, 0.817, 0.6413], ["O", 0.3225, 0.2313, 0.7791], ["Si", 0.9251, 0.3877, 0.9347], ["Si", 0.1711, 0.8876, 0.8863], ["Al", 0.6488, 0.1806, 0.6634], ["O", 0.0732, 0.2248, 0.9611], ["N", 0.3452, 0.1048, 0.6391], ["Si", 0.9709, 0.1107, 0.7465], ["Al", 0.2117, 0.8192, 0.7259], ["Al", 0.4103, 0.6756, 0.715], ["O", 0.6001, 0.605, 0.68], ["N", 0.6422, 0.7831, 0.9567], ["Al", 0.4905, 0.0031, 0.9015], ["N", 0.8096, 0.4848, 0.7523], ["O", 0.9493, 0.2278, 0.845], ["Al", 0.2774, 0.5674, 0.8332], ["Al", 0.4083, 0.4761, 0.6654], ["N", 0.7075, 0.85, 0.6398], ["O", 0.8145, 0.3354, 0.8621], ["N", 0.0149, 0.5042, 0.9599], ["N", 0.7957, 0.269, 0.6918], ["Si", 0.8411, 0.2817, 0.8317], ["N", 0.2542, 0.7994, 0.6871], ["Si", 0.7013, 0.9778, 0.6577], ["N", 0.6934, 0.6977, 0.9079], ["O", 0.7145, 0.1636, 0.8144], ["Si", 0.809, 0.8639, 0.8466], ["N", 0.9954, 0.3167, 0.9127], ["O", 0.5857, 0.9976, 0.7336], ["N", 0.0355, 0.2485, 0.6789], ["O", 0.9273, 0.4216, 0.8126], ["N", 0.5139, 0.1592, 0.6894], ["N", 0.8369, 0.5404, 0.6912], ["O", 0.5921, 0.2722, 0.9634], ["Si", 0.6975, 0.3184, 0.8859], ["Al", 0.0625, 0.363, 0.8759], ["N", 0.0391, 0.5155, 0.6572], ["Si", 0.1735, 0.9883, 0.6512], ["N", 0.0598, 0.9802, 0.9626], ["Al", 0.3925, 0.1023, 0.7656], ["Si", 0.2185, 0.1058, 0.7204], ["Al", 0.4736, 0.8746, 0.7622], ["Si", 0.9394, 0.1774, 0.9356], ["Si", 0.6595, 0.659, 0.7497], ["Si", 0.6459, 0.4002, 0.7663], ["Si", 0.164, 0.1429, 0.9495], ["Al", 0.9944, 0.7976, 0.7741], ["O", 0.2005, 0.3343, 0.8714], ["O", 0.3056, 0.4802, 0.7585], ["O", 0.751, 0.6259, 0.639], ["N", 0.5595, 0.499, 0.9592], ["O", 0.6418, 0.7963, 0.8516], ["N", 0.0365, 0.8507, 0.9092], ["Al", 0.9981, 0.9974, 0.9033], ["O", 0.1442, 0.6166, 0.9134], ["Si", 0.686, 0.6602, 0.9462]]}, "definitions": "The barrier for holes is the channel's valence edge less the insulator's, and that for electrons is the insulator's conduction edge less the channel's. By our own rule, the glass's valence edge passes over one filled level for every 20 anions, which in oxides usually puts it 0.2 to 0.7 eV under the highest, and with nitrogen can put it further. Its conduction edge passes over up to as many empty levels that are spread over fewer than ten atoms.", "run_times": ["r²SCAN and HSE06 on the channel's crystal (4 atoms): 11 s on 16 vCPUs (Intel Xeon).", "melt, quench and vibrations of the glass with PET-MAD, 6 runs (122 atoms): 2,355 to 3,455 s each on 4 vCPUs (AMD EPYC).", "r²SCAN relaxation of the glass in the DFT code, 6 runs (122 atoms): 114 to 512 s each on 16 vCPUs (AMD EPYC, Intel Xeon).", "levels of the glass in the DFT code, once with HSE06 and twice with dielectric-dependent PBE0, 6 runs (122 atoms): 150 to 488 s each on 16 vCPUs (AMD EPYC, Intel Xeon).", "melt and quench of the insulator on the channel with PET-MAD, 10 runs (312 atoms): 882 to 1,394 s each on 16 vCPUs (AMD EPYC, Intel Xeon).", "r²SCAN relaxation of the stack in the DFT code, 10 runs (402 atoms): 335 to 996 s each on 16 vCPUs (AMD EPYC, Intel Xeon)."]}